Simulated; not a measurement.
{"property": "core-level binding energies and their shifts (XPS)", "surface": "bare CoSi₂(111), ending in a Si–Co–Si trilayer", "species": "benzotriazole (benzotriazole), adsorbed whole. 1 of its N is bonded to 1 Co of the surface; 1 of its N is bonded to 1 Si of the surface.", "structure_from": "r²SCAN+rVV10 in our DFT code relaxed it, after a search with a learned potential. It's the lowest structure found in which the adsorbate stays whole, and its reactions, which may lead lower, weren't searched for. In that functional it lies at -1.53 eV from the clean slab and the free adsorbate.", "series": ["Core levels after adsorption of aromatic rings on bare CoSi₂(111), ending in a Si–Co–Si trilayer, changing the ring", "Core levels after adsorption of benzotriazole on bare silicides and aluminides, changing the compound"], "slab": "The slab was cut from the bulk crystal, with 3 Si–Co–Si trilayers. The lowest is held at the bulk's places. Here its cell has 54 Si, 27 Co, 6 C, 3 N and 5 H in all, on 1.10 nm², which makes 0.91 of the added species per nm².", "definition": "A binding energy is the energy that takes one electron out of that atom's core shell, with the other electrons relaxed and the nuclei held, as in the main line of an X-ray photoelectron spectrum (XPS). It counts from the Fermi level. For a shift from a gas, the clean face's work function is added. A shift is this line less the other, so that a positive one is a higher binding energy. Its initial-state part is the change in the depth of the shell's Kohn–Sham level without a hole, and its final-state part is the rest, which is negative where the hole is better screened. Satellites, multiplets and vibrations are left out.", "method": "Plane-wave PAW DFT in VASP 6.6.1, in r²SCAN, RPBE and PBEsol, all on that one structure, with a cutoff of 450 eV, real-space projectors, Gaussian smearing of 0.15 eV, a shifted 3×3 mesh, and the Coulomb kernel cut off across the vacuum. The PAW files are Si_GW, Co, C, N_GW and H. Each energy is the difference of two self-consistent total energies, with and without the hole (ΔSCF). The hole is spherical and has no spin, and the rest of the core is frozen. The runs have no spin. The electron goes to the Fermi level. Our own classical correction, for a charge and its mirror image with the calculated dipole, takes out the repulsion of the hole's periodic images. Charges are Bader's, from critic2, and count the hole's own. They're only a rough guide to a shift, since a hole makes its atom's basin swell, and the border between two atoms of one element moves easily. So a species' gain of Bader electrons overstates what the hole draws from the slab, most of all where its atom is bonded to the surface. A bond here is a distance within about 0.4 Å of the sum of two covalent radii.", "scale": "The calculation gives only differences, so each functional is made to match one measured line of each element, which no shift depends on: N 1s at 405.52 eV in NH3 gas (as given by Jana and Herbert, 2023); C 1s at 290.84 eV in CH4 gas (as given by Wang and Chong, 2025); Co 2p3/2 at 778.06 eV from the Fermi level in CoTe₂ (as given by Shelke et al., 2025); Si 2p3/2 at 107.1 eV in SiH4 gas (our estimate from the 107.3 eV that Ozaki et al., 2016 give for Si 2p, which we take for the doublet's centre).", "known_errors": "Our lab check was on faces of metals, clean and with atoms or small molecules. r²SCAN missed 19 measured shifts of the substrate's own top atoms by 0.07 eV on average, or 20% of their mean size (RPBE by 0.06 eV and PBEsol by 0.06 eV), and by 0.1 at most, and had the right sign in 15 of the 15 of 0.2 eV or more. It missed 34 binding energies by 0.20 eV on average, or 0.05% (RPBE by 0.26 eV and PBEsol by 0.27 eV), and by 0.7 at most. In a change of those from one species or surface to another it missed by 0.29 eV, or 23% of the changes' mean size. That met our own marks. It had no case like this one, with such a species on this sort of substrate, so these values' errors may be larger. The scale of Co is set in a metallic crystal, and carries over to other materials less well. On such scales r²SCAN's binding energies of gases were off from measurements by -0.1 to +0.1 eV for Sn, -1.2 to -0.3 eV for Ti, -1.1 to -0.3 eV for Cr, +0.3 to +0.4 eV for Fe and +0.2 to +0.9 eV for Co (at most 0.3%), and no other element was tested. A distance between such a line and another element's has that error too, and shifts between like compounds should be surer. On the molecules by which we chose the PAW files, r²SCAN's shifts differed on average from those of all-electron PySCF, whose whole core relaxes, by 0.04 eV for N (1%; 8 molecules; 0.02 eV in the final-state part alone), 0.05 eV for C (1%; 10 molecules; 0.03 eV in the final-state part alone), 0.04 eV for Co (5%; 2 molecules; 0.17 eV in the final-state part alone) and 0.18 eV for Si (7%; 6 molecules; 0.11 eV in the final-state part alone). In tests on Al, Cu or Ru, a line moved by 0.02 eV on average and 0.07 at most with the holes twice as far apart, at the same coverage (6 holes, in PBEsol); by 0.01 eV on average and 0.02 at most with a finer k-mesh (6 holes, in PBEsol); by 0.04 eV on average and 0.14 at most with a cutoff of 600 eV and exact projectors (6 holes, in r²SCAN). At the top of a tall species the holes' distance moved one by 0.11 eV. No thicker slab of a metal was tested. No shift of a surface species from a free molecule was checked against measurements, and such a one also has the error of the face's vacuum level. The lines are for this coverage, and include the field of the species in the other cells. In three PBEsol tests outside metals, a quarter of the coverage moved a line by 0.14 to 0.37 eV, or 14 to 27% of the species' change to the vacuum level. A line also depends on its structure: bonds 0.02 Å shorter moved one molecule's Hf 4f by 0.22 eV.", "substrate": {"about": "Its own lines are of a hole in a supercell of 81 atoms of the bulk crystal, at the slab's calculated lattice. The scales' crystals have lattices of their own, so even a pure metal's line can differ a little from the one that sets its scale.", "binding_energy_eV": {"Co 2p3/2": {"r²SCAN": 778.54, "RPBE": 778.61, "PBEsol": 778.59}, "Si 2p3/2": {"r²SCAN": 99.39, "RPBE": 99.5, "PBEsol": 99.58}}, "clean_face's_work_function_eV": {"r²SCAN": 5.29, "RPBE": 5.06, "PBEsol": 5.2}, "work_function_with_the_species_in_r²SCAN_eV": 3.44}, "lines": [{"line": "N 1s", "atom": "N1", "which_is": "N in benzotriazole, bonded to 2 N, and to Co of the surface", "atoms_like_it_with_itself": 1, "bond_lengths_ang": {"N": [1.33, 1.34], "surface Co": [1.87]}, "height_over_the_clean_face's_outermost_heavy_atom_ang": 1.4, "binding_energy_eV": {"r²SCAN": 400.53, "RPBE": 400.49, "PBEsol": 400.71}, "shifts": [{"from": "free benzotriazole's N bonded to 2 N", "eV": {"r²SCAN": -0.33, "RPBE": -0.45, "PBEsol": -0.31}, "initial-state_part_in_r²SCAN_eV": 3.43, "final-state_part_in_r²SCAN_eV": -3.76}], "in_r²SCAN": {"bader_charge_without_and_with_the_hole_e": [-0.18, -0.52], "species'_gain_of_bader_electrons_with_the_hole": 1.08, "correction_for_the_hole's_images_already_included_eV": -0.01}}, {"line": "C 1s", "atom": "C2", "which_is": "C in benzotriazole, bonded to N and 2 C", "atoms_like_it_with_itself": 2, "bond_lengths_ang": {"N": [1.37], "C": [1.39, 1.41]}, "height_over_the_clean_face's_outermost_heavy_atom_ang": 3.0, "binding_energy_eV": {"r²SCAN": 286.08, "RPBE": 285.98, "PBEsol": 286.12}, "shifts": [{"from": "free benzotriazole's C bonded to N and 2 C (the one at 291.17 eV in r²SCAN, 1.38, 1.40 and 1.41 Å from its heavy neighbours)", "eV": {"r²SCAN": 0.2, "RPBE": 0.0, "PBEsol": 0.04}, "initial-state_part_in_r²SCAN_eV": 2.57, "final-state_part_in_r²SCAN_eV": -2.37}], "in_r²SCAN": {"bader_charge_without_and_with_the_hole_e": [0.45, -0.81], "species'_gain_of_bader_electrons_with_the_hole": 0.83, "range_of_the_like_atoms'_initial-state_shifts_from_this_one_eV": [0.0, 0.27], "correction_for_the_hole's_images_already_included_eV": -0.02}}, {"line": "N 1s", "atom": "N3", "which_is": "N in benzotriazole, bonded to N and C, and to Si of the surface", "atoms_like_it_with_itself": 1, "bond_lengths_ang": {"N": [1.33], "C": [1.37], "surface Si": [1.86]}, "height_over_the_clean_face's_outermost_heavy_atom_ang": 1.6, "binding_energy_eV": {"r²SCAN": 400.01, "RPBE": 399.95, "PBEsol": 400.13}, "shifts": [{"from": "free benzotriazole's N bonded to N and C", "eV": {"r²SCAN": 0.12, "RPBE": -0.03, "PBEsol": 0.07}, "initial-state_part_in_r²SCAN_eV": 3.37, "final-state_part_in_r²SCAN_eV": -3.25}], "in_r²SCAN": {"bader_charge_without_and_with_the_hole_e": [-0.97, -1.0], "species'_gain_of_bader_electrons_with_the_hole": 0.87, "correction_for_the_hole's_images_already_included_eV": 0.0}}, {"line": "N 1s", "atom": "N4", "which_is": "N in benzotriazole, bonded to H, N and C", "atoms_like_it_with_itself": 1, "bond_lengths_ang": {"H": [1.01], "N": [1.34], "C": [1.37]}, "height_over_the_clean_face's_outermost_heavy_atom_ang": 2.6, "binding_energy_eV": {"r²SCAN": 401.2, "RPBE": 401.14, "PBEsol": 401.25}, "shifts": [{"from": "free benzotriazole's N bonded to H, C and N", "eV": {"r²SCAN": -0.43, "RPBE": -0.58, "PBEsol": -0.53}, "initial-state_part_in_r²SCAN_eV": 2.39, "final-state_part_in_r²SCAN_eV": -2.82}], "in_r²SCAN": {"bader_charge_without_and_with_the_hole_e": [-0.86, -0.99], "species'_gain_of_bader_electrons_with_the_hole": 0.87, "correction_for_the_hole's_images_already_included_eV": -0.01}}, {"line": "C 1s", "atom": "C5", "which_is": "C in benzotriazole, bonded to H and 2 C", "atoms_like_it_with_itself": 4, "bond_lengths_ang": {"H": [1.08], "C": [1.39, 1.39]}, "height_over_the_clean_face's_outermost_heavy_atom_ang": 3.7, "binding_energy_eV": {"r²SCAN": 284.61, "RPBE": 284.55, "PBEsol": 284.66}, "shifts": [{"from": "free benzotriazole's C bonded to H and 2 C (the mean of 4 such atoms, at 290.61 eV in r²SCAN, which lie from 290.48 to 290.77)", "eV": {"r²SCAN": -0.71, "RPBE": -0.88, "PBEsol": -0.83}, "initial-state_part_in_r²SCAN_eV": 1.82, "final-state_part_in_r²SCAN_eV": -2.53}], "in_r²SCAN": {"bader_charge_without_and_with_the_hole_e": [-0.03, -1.23], "species'_gain_of_bader_electrons_with_the_hole": 0.89, "range_of_the_like_atoms'_initial-state_shifts_from_this_one_eV": [-0.09, 0.19], "correction_for_the_hole's_images_already_included_eV": -0.01}}, {"line": "Co 2p3/2", "atom": "Co6", "which_is": "surface Co bonded to 7 Si, and to N of the species", "atoms_like_it_with_itself": 1, "bond_lengths_ang": {"Si": "2.31 to 2.46", "species N": [1.87]}, "height_over_the_clean_face's_outermost_heavy_atom_ang": -0.4, "binding_energy_eV": {"r²SCAN": 778.6, "RPBE": 778.65, "PBEsol": 778.66}, "shifts": [{"from": "the substrate's own line", "eV": {"r²SCAN": 0.06, "RPBE": 0.05, "PBEsol": 0.07}, "initial-state_part_in_r²SCAN_eV": 0.27, "final-state_part_in_r²SCAN_eV": -0.21}], "in_r²SCAN": {"bader_charge_without_and_with_the_hole_e": [-0.6, -0.41], "correction_for_the_hole's_images_already_included_eV": 0.0}}, {"line": "Si 2p3/2", "atom": "Si7", "which_is": "surface Si bonded to 3 Co and 3 Si, and to N of the species", "atoms_like_it_with_itself": 1, "bond_lengths_ang": {"Co": [2.2, 2.2, 2.38], "Si": [2.48, 2.59, 2.59], "species N": [1.86]}, "height_over_the_clean_face's_outermost_heavy_atom_ang": -0.1, "binding_energy_eV": {"r²SCAN": 99.71, "RPBE": 99.77, "PBEsol": 99.85}, "shifts": [{"from": "the substrate's own line", "eV": {"r²SCAN": 0.32, "RPBE": 0.28, "PBEsol": 0.28}, "initial-state_part_in_r²SCAN_eV": 0.3, "final-state_part_in_r²SCAN_eV": 0.02}], "in_r²SCAN": {"bader_charge_without_and_with_the_hole_e": [0.96, 0.09], "correction_for_the_hole's_images_already_included_eV": 0.0}}], "agreement_of_the_functionals": {"shifts_whose_sign_they_agree_on": 4, "shifts_whose_sign_they_disagree_on": 0, "other_shifts_within_0.1_eV_of_zero_in_one_or_more": 3, "their_mean_span": "0.13 eV, or 41% of the shifts' mean size"}, "clean_face's_top_atoms'_binding_energies_in_r²SCAN_eV": ["Si bonded to 3 Co and 3 Si, 0.0 Å deep: 98.54", "Co bonded to 7 Si, 0.7 Å deep: 778.24", "Si bonded to 4 Co and 3 Si, 1.4 Å deep: 99.23", "Si bonded to 4 Co, 2.9 Å deep: 99.33"], "structure": {"about": "In Å, with z along the outward normal. The atoms with lines are numbered, and the rest of the species and the slab's nearest atoms follow.", "cell_ang": [[11.259, 0.0, 0.0], [-5.629, 9.75, 0.0], [0.0, 0.0, 25.0]], "atoms": ["N1 0.00 0.00 0.00", "C2 0.00 1.58 1.55", "N3 0.00 1.31 0.21", "N4 0.00 -0.60 1.20", "C5 -0.01 2.78 2.25", "Co6 0.00 -0.44 -1.81", "Si7 0.00 1.93 -1.55", "C -0.01 2.68 3.63", "C -0.01 1.44 4.29", "C -0.01 0.24 3.59", "C -0.01 0.34 2.20", "H -0.01 3.59 4.23", "H -0.02 1.42 5.37", "H -0.01 -0.71 4.09", "H 0.00 -1.61 1.23", "H 0.00 3.73 1.73", "Co -1.88 2.87 -2.19", "Co 1.89 2.87 -2.19", "Si 1.99 -1.57 -1.44", "Si -1.99 -1.57 -1.44", "Si 0.00 -2.57 -2.85", "Si 1.86 0.66 -2.83", "Si -1.86 0.66 -2.83", "Si 0.00 -0.41 -4.28", "Si 0.00 4.01 -2.90", "Si -1.88 2.86 -4.46", "Si 1.88 2.86 -4.46"]}, "run_times": ["the ground state of a slab in VASP, in PBEsol and then RPBE and then r²SCAN (95 atoms): 1,875 s on 16 vCPUs (AMD EPYC).", "a core hole of a slab in VASP, in PBEsol and then RPBE and then r²SCAN, 7 runs (95 atoms): 1,664 to 3,228 s each on 16 vCPUs (AMD EPYC, Intel Xeon)."]}